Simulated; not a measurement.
{"material": "amorphous Si₁₄Sb₁₂Se₄₈.₈Te₂₅.₂", "family": "chalcogenide glasses", "design": {"Ge": 0, "As": 0, "Sb": 12, "Si": 14, "Ga": 0, "chalcogens": {"Se": 66, "Te": 34}}, "nominal_atomic_percent": {"Si": 14, "Sb": 12, "Se": 48.84, "Te": 25.16}, "method": "A learned potential (a NEP fitted to r²SCAN-D3) cooled 16 melts of about 400 atoms from 1400 K at 0.5 K/ps in LAMMPS. The melts were cooled under 0.1 GPa, which was then released. The densities and neighbours are the potential's, at 300 K, over the 16 that stayed amorphous. The mean coordination counts an atom's neighbours, which lie within 1.18 times the sum of the covalent radii. The neighbours are counted in the same way. The rest are means over small cells, which the potential quenched faster. r²SCAN-D3 in the DFT code relaxed the atoms without spin, in a cell whose volume the potential had set, and HSE06 was run on the result. A gap lies between a cell's highest filled and lowest empty levels at Γ. The gap without tail states leaves about four orbitals per hundred atoms out of each band. The formation energy is from the elements' crystals, with no correction. The quench is many orders of magnitude faster than any real melt's, and the glass has no hydrogen or pores, so a deposited film may be denser or lighter. This composition may crystallise or unmix when it is really melted. In tests r²SCAN-D3 lowered the potential's resting cells by 20 to 75 meV/atom, so the potential's structures are approximate. No glass with Sb and without Ge was compared with measurements. In such selenides this potential has given Sb four Se at 2.72 Å, where measured Ge–Ga–Sb–Se glasses have three at 2.58 Å, so this network may be its artefact.", "check_against_measurements": {"summary": "This method's density was compared with 44 bulk chalcogenide glasses. It was 5% low on average and 12% low at worst, and a change between any two was off by 4.4% (root mean square). Between like glasses of one series it did no better than keeping the volume of an atom constant. The error follows the composition, for a reason that is unchecked. Ge–As–Se glasses with at most 25% Ge and at least 60% Se were 6 to 10% too light and GeS₂ 12%, while selenides with 33 to 40% Ge were within 2%, glasses with Ga within about 3%, and tellurides 0 to 5% too light. The number density is the same quantity over the known mean mass, so it has the same errors. No deposited film was compared, and nor was any gap, formation energy or coordination number.", "properties": {"density": {"bar": "met", "least_change_taken_as_resolved": "13%"}, "number density": {"bar": "met", "least_change_taken_as_resolved": "13%"}}}, "density_g_per_cm3": {"mean": 4.457, "standard_error": 0.009}, "atoms_per_nm3": {"mean": 30.086, "standard_error": 0.058}, "formation_energy_ev_per_atom": {"mean": -0.185, "standard_error": 0.002}, "each_glass_density_g_per_cm3": [4.421, 4.5, 4.466, 4.493, 4.437, 4.464, 4.486, 4.457, 4.457, 4.46, 4.407, 4.491, 4.395, 4.488, 4.487, 4.403], "small_cells": {"asked": 6, "relaxed": 6, "with_hse06": 6, "whose_relaxation_ended_early": 0, "with_crystalline_order": 0}, "run_times": ["a learned potential's quench at 0.5 K/ps in LAMMPS, 4 melts to a run, 4 runs (399 to 401 atoms): 5,212 to 5,299 s each on 4 vCPUs (AMD EPYC).", "a learned potential's quench of 6 small cells in LAMMPS (80 atoms): 207 s on 4 vCPUs (AMD EPYC).", "r²SCAN-D3 relaxation, 6 runs (77 to 80 atoms): 150 to 338 s each on 16 vCPUs (AMD EPYC, Intel Xeon).", "r²SCAN-D3 single point, 6 runs (77 to 80 atoms): 11 to 36 s each on 16 vCPUs (AMD EPYC, Intel Xeon).", "HSE06 single point, 6 runs (77 to 80 atoms): 40 to 112 s each on 16 vCPUs (Intel Xeon)."]}